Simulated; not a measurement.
{"material": "amorphous Hf₆₉Sr₂₃Zr₈ oxynitride with 23% N", "family": "amorphous high-κ oxides", "design": {"base": "Hf", "second": "Sr", "second_percent": 23, "third": "Zr", "third_percent": 8, "fourth": null, "fourth_percent": 0, "nitrogen": 23}, "nominal_atomic_percent": {"Hf": 26.67, "N": 14.11, "O": 47.24, "Sr": 8.89, "Zr": 3.09}, "method": "The learned potential PET-MAD-S 1.6 cooled 6 melts of about 99 atoms (starting temperature 4300 to 4500 K) at 96 to 99 K/ps, with its pressure corrected to DFT's, to 45% of their starting temperature, and then to 300 K in a few ps. r²SCAN+rVV10 then relaxed each glass's atoms and volume at 0 K. Springs kept the hot anions from pairing. So fast a quench leaves more disorder than a real glass has, and the composition may really crystallise or unmix. VASP then calculated the cells in r²SCAN+rVV10 at one k-point, without spin. A cell counts as relaxed if no force is over 0.15 eV/Å. A learned potential proposes how the ions follow a strain or a field, and directions in which it slides are pinned. That can leave one cell's modulus a fifth too high. The moduli are Voigt's averages, an upper bound. Neighbours are counted within 1.32 times the cation's usual distance to its three nearest anions, and their means are over the cations. The mean bond length averages each kind of bond's median. The formation energy is from the elements' crystals and molecules, whose runs had their own cutoff and k-meshes, with no correction. The electrons' responses are plain r²SCAN's. The spectrum is of independent electrons on a finer mesh, with the empty bands raised by HSE06's shift. Tauc's line is fitted where α is 30,000 to 200,000 per cm, and no gap is given where it ends well below the cells' lowest transitions. The index is at 633 nm, from ε∞ in a finite field, with that spectrum's dispersion.", "check_against_measurements": {"summary": "Against measurements on dense films and bulk glasses of oxides and oxynitrides, this method's mean error, and its root-mean-square error in a change, were: density 1% low and 5% (45 cases); Young's modulus 18% low and 21% (29 cases); index 1% high and 3% (34 cases); dielectric constant κ 3% low and 37% (76 cases); Tauc gap 13% low and 23% (31 cases, and 1 with no value). Over amorphous materials of all sorts, they were 1% high and 2% for 50 bond lengths, and 1% high and 13% for 53 coordination numbers. No formation energy or thermal conductivity was compared.", "properties": {"density": {"bar": "met", "least_change_taken_as_resolved": "12%"}, "Young's modulus": {"bar": "missed, with an error in a change of 21% (23% among films), against a bar of 11% and 64% for predicting no change", "least_change_taken_as_resolved": "26%"}, "refractive index": {"bar": "missed, with an error in a change of 4.1% among films, against a bar of 3.5% and 19% for predicting no change", "least_change_taken_as_resolved": "7%"}, "dielectric constant κ": {"bar": "missed, with an error in a change of 37% (45% among films), against a bar of 15% and 90% for predicting no change", "least_change_taken_as_resolved": "57%"}, "Tauc gap": {"bar": "missed, with an error in a change of 23%, against a bar of 9% and 39% for predicting no change", "least_change_taken_as_resolved": "26%"}, "mean bond length": {"bar": "missed, with an error in a change of 2.7% among films, against a bar of 2% and 22% for predicting no change", "least_change_taken_as_resolved": "4%"}, "mean coordination number": {"bar": "missed, with an error in a change of 13% (15% among films), against a bar of 10% and 69% for predicting no change", "least_change_taken_as_resolved": "17%"}}}, "density_g_per_cm3": {"mean": 8.015, "standard_error": 0.063, "cells": 6}, "youngs_modulus_gpa": {"mean": 115.801, "standard_error": 6.47, "cells": 6}, "refractive_index": {"mean": 2.164, "standard_error": 0.01, "cells": 4}, "static_dielectric_constant": {"mean": 19.374, "standard_error": 0.968, "cells": 4}, "tauc_gap_ev": {"mean": 3.933, "standard_error": 0.058, "cells": 4}, "mean_coordination": {"mean": 6.126, "standard_error": 0.069, "cells": 6}, "mean_bond_length_angstrom": {"mean": 2.247, "standard_error": 0.007, "cells": 6}, "formation_energy_ev_per_atom": {"mean": -3.15, "standard_error": 0.005, "cells": 6}, "reuss_lower_bound_on_youngs_modulus_gpa": 98.504, "neighbours": {"Hf": {"N": {"number": 1.717, "median_distance_angstrom": 2.128}, "O": {"number": 4.107, "median_distance_angstrom": 2.101}}, "N": {"Hf": {"number": 3.25, "median_distance_angstrom": 2.128}, "Sr": {"number": 0.643, "median_distance_angstrom": 2.689}, "Zr": {"number": 0.262, "median_distance_angstrom": 2.149}}, "O": {"Hf": {"number": 2.324, "median_distance_angstrom": 2.101}, "Sr": {"number": 1.149, "median_distance_angstrom": 2.606}, "Zr": {"number": 0.299, "median_distance_angstrom": 2.13}}, "Sr": {"N": {"number": 1.019, "median_distance_angstrom": 2.689}, "O": {"number": 6.094, "median_distance_angstrom": 2.606}}, "Zr": {"N": {"number": 1.222, "median_distance_angstrom": 2.149}, "O": {"number": 4.667, "median_distance_angstrom": 2.13}}}, "spectrum": {"note": "Near and below the gap it includes the defect states that so fast a quench leaves.", "photon_energy_ev": [2.9, 3.4, 3.9, 4.4, 4.9, 5.4, 5.9, 6.4, 6.9], "epsilon_2": [0.0, 0.0, 0.029, 0.324, 1.348, 2.339, 3.331, 3.914, 4.498]}, "notes_on_the_results": {"remarks": ["HSE06's highest filled and lowest empty levels at Γ, which may be a defect's, lie 3.80, 3.83, 3.99, 4.19 eV apart in the cells. It puts the six levels on each side of the gap 0.87 eV further apart, on average, than r²SCAN does.", "Tauc's line is fitted to the cells' mean r²SCAN spectrum of independent electrons, raised by that much, where α is 30,000 to 200,000 cm⁻¹. α first reaches 10,000 cm⁻¹ at 4.20 eV and 100,000 cm⁻¹ at 4.80 eV.", "The cells' own indices are 2.163, 2.193, 2.153, 2.147, and those cells' mean density is 8.051 g/cm³."]}, "run_times": ["melt and quench on the learned potential PET-MAD-S 1.6 (with VASP's single points, to correct its pressure), 6 runs (98 to 101 atoms): 6,199 to 9,953 s each on 4 vCPUs (AMD EPYC).", "r²SCAN+rVV10 relaxation in VASP, 6 runs (98 to 101 atoms): 420 to 2,061 s each on 16 vCPUs (AMD EPYC).", "r²SCAN response to a field in VASP, 4 runs (98 to 101 atoms): 1,881 to 2,629 s each on 16 vCPUs (AMD EPYC).", "r²SCAN+rVV10 force constants in VASP, 4 runs (98 to 101 atoms): 672 to 1,160 s each on 16 vCPUs (AMD EPYC).", "r²SCAN+rVV10 elastic constants in VASP, 6 runs (98 to 101 atoms): 1,006 to 2,847 s each on 16 vCPUs (AMD EPYC).", "HSE06 levels in VASP, 4 runs (98 to 101 atoms): 297 to 370 s each on 16 vCPUs (AMD EPYC).", "r²SCAN optical spectrum in VASP, 4 runs (98 to 101 atoms): 567 to 1,088 s each on 16 vCPUs (AMD EPYC, Intel Xeon)."]}